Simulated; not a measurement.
{"formula": "HoPdSb", "space_group": "F-43m", "property": "band gap", "method": {"name": "HSE06, without phonons or spin–orbit coupling, but for the values that name the coupling", "program": "our DFT code", "known_error": "In our tests on nine compounds of Pd, Pt or Ir without moments, none an oxide, fluoride or chloride, HSE06 missed the measured gap by 0.3 eV on average, either way."}, "notes": ["HSE06's band edges were sought on its k-mesh, at points where the ground state's bands lie at or near their edges, and where its own levels pointed to a narrower gap. So a place that symmetry doesn't fix is usually taken from those bands, and is only rough.", "Real 4f levels can lie within the gap, and absorb light below it.", "Coordinates of k are in the reciprocal axes of the conventional cell.", "The remaining notes are on the crystal's structure and ground state.", "Ho is calculated as trivalent, with its 4f electrons held in the core, so their moment and levels are left out. Its PAW file is pslibrary's, regenerated with an added f projector that was set by agreement with VASP.", "The ground state's values with spin–orbit coupling are our DFT code's without it, plus the changes that VASP finds in r²SCAN, since our DFT code can't add it with our PAW files that hold 4f electrons in the core."], "structure": {"cell": {"a": 6.536}, "sites": [["Ho", "4a", 0, 0, 0], ["Pd", "4c", 0.25, 0.25, 0.25], ["Sb", "4b", 0.5, 0.5, 0.5]], "relaxed_in": "r²SCAN", "starting_structure": "a calculated one from the Open Quantum Materials Database"}, "values": {"band_gap_eV": 0.43, "gap_type": "indirect", "valence_top_at": "Γ", "conduction_bottom_at": "X", "least_direct_gap_eV": 1.31, "least_direct_gap_at": "near k = (0.09, 0.04, 0)", "band_gap_with_spin_orbit_eV": 0.37, "least_direct_gap_with_spin_orbit_eV": 1.21}, "ground_state": {"method": "r²SCAN", "program": "our DFT code", "energy_above_hull_meV_per_atom": 0, "band_gap_eV": 0.28, "band_gap_with_spin_orbit_eV": 0.22, "magnetic_order_without_4f_moments": "none"}, "notes_on_the_results": {"notes": ["The gap with spin–orbit coupling is HSE06's, less the 0.06 eV that the coupling takes from the gap in VASP's r²SCAN on this structure. That is only an estimate. The least direct gap with it is estimated in the same way. The coupling can't be added in our DFT code, since our PAW files with 4f electrons in the core are only scalar-relativistic.", "The remaining notes are on the crystal's structure and ground state.", "Only estimates put some other structures of this formula higher, so one may still be lower. They rest partly on stored DFT results in VASP's r²SCAN, shifted by a fit to the scale of our DFT code's r²SCAN, and partly on structures that a learned potential relaxed, and DFT didn't."]}, "run_times": {"this_property": ["Our DFT code, HSE06 single point with band energies (3 atoms, 6×6×6 k-mesh, bands at 1 k-point): 17 s on 16 vCPUs (Intel Xeon)."]}}